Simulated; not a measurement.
{"formula": "Co2Ir", "space_group": "Pnma", "property": "Bader charges", "method": {"name": "r²SCAN, with Bader's analysis of the density", "program": "our DFT code", "known_error": "In our tests on over 100 crystals, our DFT code's and VASP's mean charges of an element differed by 0.01 e in the median, and by about 0.3 e at most, in perchlorates, where our DFT code's match a calculation with all the electrons."}, "notes": ["A Bader charge is not an oxidation state: in a salt it's usually smaller, and in an alloy it also counts how the atoms share the space.", "Our own script averages the atoms' charges, and gives any maximum of the density on a bond between two like atoms of a non-metal or metalloid to those atoms.", "Electrons between the atoms, as in an electride, count as an atom's unless the density has a maximum there.", "The values leave out spin–orbit coupling.", "The remaining notes are on the crystal's structure and ground state.", "r²SCAN puts the magnetic metals Cr, Fe and Co too low in energy beside many of their compounds, so one that has been made can seem unstable, most of all where that element is among its competing phases.", "The magnetic orders were compared without spin–orbit coupling, which is strong on Ir, and can change which is lowest.", "r²SCAN can give a metal moments that are too large, or that the real one lacks, and can choose the wrong order."], "caution": "The crystal's structure or ground state is in some doubt; see the notes after the results.", "structure": {"cell": {"a": 5.185, "b": 3.672, "c": 7.763}, "sites": [["Co", "4c", 0.1231, 0.25, 0.0826], ["Co", "4c", 0.119, 0.25, 0.7504], ["Ir", "4c", 0.134, 0.25, 0.4126]], "relaxed_in": "r²SCAN", "starting_structure": "a calculated one from the Alexandria database"}, "values": {"mean_charges_e": {"Co": 0.34, "Ir": -0.67}, "mean_basin_volumes_Å3": {"Co": 10.2, "Ir": 16.6}}, "ground_state": {"method": "r²SCAN", "program": "our DFT code", "energy_above_hull_meV_per_atom": 47, "magnetic_order": "ferromagnetic"}, "notes_on_the_results": {"notes": ["The remaining notes are on the crystal's structure and ground state.", "Another structure of this formula, one from Alexandria in space group Cm, lies 25 meV per atom below the crystal."]}, "run_times": {"this_property": ["Our DFT code, r²SCAN single point with Bader charges (12 atoms, 600 k-points, spin-polarised): 2.2 min on 16 vCPUs (Intel Xeon)."]}}